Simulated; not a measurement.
{"formula": "Y2ZrSb3", "space_group": "I4/mmm", "property": "optical response and colour of a metal", "method": {"name": "r²SCAN+rVV10", "program": "dft", "known_error": "In our tests on 21 metals, its reflectance near 633 nm missed the measured one by 4 percentage points in the median, but by 19 to 28 in copper, TiN and AuAl₂, and in an earlier test by 38 in VN."}, "notes": ["The spectrum is that of independent particles, without local fields or spin–orbit coupling. The free electrons' damping isn't calculated, but taken as 0.1 eV. The transitions between bands are smeared by 0.1 eV, and their lifetimes, which would smooth peaks and dips, are left out.", "A reflectance is a flat surface's at normal incidence, and the colour is that of its mirror reflection in daylight. They and ε are means over polarisations. The film is free-standing and has that mean ε, and the sunlight is AM1.5G. The sphere is far smaller than the wavelength, and a value for a range is a mean over photon energy.", "The lowest plasmon is taken as the first energy at which ε₁ rises through zero with an ε₂ under 2, or under 5 if that zero is sharp. The strongest peak of energy loss can lie far higher. Over 8 eV ε₁ often grazes zero, so the plasmon can be many eV wide, and another zero could have counted. Its energy hasn't been tested against measurement."], "structure": {"cell": {"a": 4.281, "c": 18.114}, "sites": [["Y", "4e", 0, 0, 0.3323], ["Zr", "2a", 0, 0, 0], ["Sb", "2b", 0, 0, 0.5], ["Sb", "4e", 0, 0, 0.1621]], "relaxed_in": "r²SCAN+rVV10", "starting_structure": "a calculated one from the Alexandria database"}, "values": {"unscreened_plasma_energy_of_free_electrons_eV": 3.7, "least_unscreened_plasma_energy_over_polarisations_eV": 3.63, "polarisation_of_plasmon_and_onset": "none, as they are those of the mean ε", "lowest_plasmon_eV": 15.56, "interband_onset_eV": null, "reflectance_percent": {"450 nm": 43, "550 nm": 41, "633 nm": 39, "650 nm": 39}, "permittivity_at_633_nm": {"ε1": 9.2, "ε2": 12}, "interband_ε2": {"0.5 eV": 14, "0.75 eV": 9.8, "1 eV": 11, "1.25 eV": 9.6, "1.5 eV": 9.3, "2 eV": 12, "3 eV": 12, "5 eV": 9.0}, "colour_CIELAB": {"L*": 70, "a*": -1, "b*": -2, "C*": 2}, "sunlight_absorbed_by_an_opaque_piece_percent": 57, "daylight_through_a_10_nm_film_percent": 32, "width_of_hyperbolic_range_eV": 0.0, "absorption_of_a_small_sphere_in_water_um2_per_um3": {"400 to 700 nm": 13, "700 to 1350 nm": 7.9}, "mean_interband_ε2_from_800_to_2500_nm": 10}, "ground_state": {"method": "r²SCAN+rVV10", "program": "dft", "energy_above_hull_meV_per_atom": 67, "magnetic_order": "none"}, "notes_on_the_results": {"notes": ["The free electrons' plasma energy is 3.70 eV (3.6 across c and 3.8 along c). The mean ε₁ first rises through zero at 0.99 eV, but with an ε₂ of 13 that is too damped to count as a plasmon. The lowest zero that is sharp, or has little loss, is the plasmon at 15.56 eV.", "Up to 8 eV, the mean ε₂ of the transitions between bands has a local peak of 14 at 2.6 eV. It is already over 1 at 0.3 eV, the lowest energy that is looked at, so no onset is given. A clear window, in which it stays under 1 just above the plasmon, is looked for only where the plasmon lies under 5 eV.", "At 633 nm, depending on the polarisation, it reflects 38% across c and 41% along c, a contrast of 3 points.", "The absorption of a small sphere of it in water has no strong, clear peak between 0.5 and 5 eV, but rises to 52 μm² per μm³ by 5 eV. The sphere's plasmon needs ε₁ near −3.5 and a small ε₂.", "From 4.50 eV to 5.26 eV, ε₁ is negative for one polarisation and positive for another, and that is the widest of several such stretches. But to count as hyperbolic it has to be larger in size than ε₂ in both, and no such range is 0.05 eV wide. Within that stretch it comes nearest at 5.18 eV, where ε is −0.61 + 9.2i across c and 0.65 + 9.6i along c."]}, "run_times": {"this_property": ["r²SCAN+rVV10 single point with independent-particle optics (6 atoms, 400 k-points, 200-point k-mesh for the optics, 102 bands, k·p interpolation between the k-points): 65 s on 4 vCPUs (Intel Xeon)."]}}